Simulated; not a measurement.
{"formula": "AgZn6Ga8", "space_group": "R-3", "property": "orbital make-up of the electronic states", "method": {"name": "r²SCAN, with Löwdin's projections of the states", "program": "our DFT code", "known_error": "In our tests on 61 crystals, our DFT code and VASP agreed within 0.05 eV on a centre and 1 point on a share nine times in ten, but another choice of orbitals often changes a share by 10 to 60% of itself, and typically moves a centre by 0.1 eV, or by 0.3 for an early metal's d and 0.7 for a metal's p."}, "notes": ["Our DFT code projects the states on free atoms' orbitals, made orthogonal by Löwdin's method, and our own script averages over energy, so counts and shares are approximate.", "A shell's centre is the mean energy of the middle 80% of its filled states, over all its element's atoms, and its marks are the means around their 10% and 90% points. Its count includes its share of the bonds, so a formally empty shell has one too.", "In our tests against measurement (in arXiv:1505.05245 and arXiv:2007.11150), r²SCAN put the d states of Zn and Cd 1.6 to 3.2 eV too high.", "Energies are from the Fermi level, and states are counted down to −12 eV, or −17 for Zn 3d, Ga 4s and Ga 4p. A shell may have gaps between its marks, so its centre is a mean and needn't be a level. Weight in a distant band can pull a mark far out, and the centre too.", "Densities of states are of both spins, and are converged to about 5%, except beside narrow peaks and in dips. Those at the Fermi level are averaged over about 0.1 eV, so beside a steep edge they take in its tail.", "The rest of the states lies in shells that aren't named, such as most elements' outer s, or in no orbital, as between the atoms. Most metals' empty p shells aren't projected on, so their neighbours' counts and shares take in part of that weight."], "structure": {"cell": {"a": 8.625, "c": 11.865}, "sites": [["Ag", "3a", 0, 0, 0], ["Zn", "18f", 0.0623, 0.212, 0.4132], ["Ga", "6c", 0, 0, 0.2297], ["Ga", "18f", 0.0357, 0.416, 0.5784]], "relaxed_in": "r²SCAN", "starting_structure": "a calculated one from the Alexandria database"}, "values": {"filled_shells": {"Ag 4d": {"electrons_per_atom": 9.6, "centre_eV": -5.99, "lower_mark_eV": -6.9, "upper_mark_eV": -4.6}, "Zn 3d": {"electrons_per_atom": 10.0, "centre_eV": -7.82, "lower_mark_eV": -8.3, "upper_mark_eV": -7.3}, "Ga 4s": {"electrons_per_atom": 1.3, "centre_eV": -6.05, "lower_mark_eV": -9.8, "upper_mark_eV": -1.6}, "Ga 4p": {"electrons_per_atom": 2.4, "centre_eV": -3.77, "lower_mark_eV": -8.6, "upper_mark_eV": -0.6}}, "states_at_the_fermi_level_per_eV_per_atom": 0.33, "mean_states_per_eV_per_atom_in_ranges_from_the_fermi_level": {"−1.5 to 0 eV": 0.32, "−0.3 to 0 eV": 0.33, "0 to 0.3 eV": 0.28, "0 to 1.5 eV": 0.3}, "shares_at_the_fermi_level_percent": {"Ga 4p": 57, "Ga 4s": 18, "Ag 4d": 2, "Zn 3d": 1, "the rest": 22}, "states_at_the_fermi_level_per_eV_per_atom_of_its_element": {"Ag 4d": 0.078, "Zn 3d": 0.012, "Ga 4s": 0.11, "Ga 4p": 0.36}}, "ground_state": {"method": "r²SCAN", "program": "our DFT code", "energy_above_hull_meV_per_atom": 98, "magnetic_order": "none"}, "notes_on_the_results": {"notes": ["Within 1.5 eV of the Fermi level the density of states, per eV and atom and averaged over about 0.1 eV, is highest (0.37) at +1.45 eV. Within 1.5 eV of the Fermi level it is lowest (0.25) at +0.25 eV."]}, "run_times": {"this_property": ["Our DFT code, r²SCAN single point with density of states (15 atoms, 6×6×6 k-mesh, 11×11×11 k-mesh for the density of states): 31 s on 16 vCPUs (AMD EPYC)."]}}